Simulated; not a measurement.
{"material": "amorphous Ge₂₉Si₂₁Te₂₇Se₂₃", "family": "selector and phase-change alloys", "design": {"base": "Ge", "second": "Si", "second_percent": 21, "third": "Se", "third_percent": 23, "fourth": "Te", "fourth_percent": 27}, "nominal_atomic_percent": {"Ge": 29.0, "Se": 23.0, "Si": 21.0, "Te": 27.0}, "method": "One cell of this glass, which learned potentials quenched from the melt and DFT then relaxed. One cell's values scatter about the glass's. The melts were cooled under a load, which was chosen to bring six trial glasses near their measured densities. So fast a quench leaves more disorder than a real glass has, and the composition may really crystallise or unmix. VASP then calculated the cells in r²SCAN+rVV10 at one k-point, without spin. A cell counts as relaxed if no force is over 0.15 eV/Å. A learned potential proposes how the ions follow a strain or a field, and directions in which it slides are pinned. That can leave one cell's modulus a fifth too high. The moduli are Voigt's averages, an upper bound. Neighbours are counted within 0.4 Å of the sum of their covalent radii but not across four-membered rings, and their means are over the atoms. The mean bond length averages each kind of bond's median. The formation energy is from the elements' crystals and molecules, whose runs had their own cutoff and k-meshes, with no correction. The electrons' responses are plain r²SCAN's. The spectrum is of independent electrons on a finer mesh, with the empty bands raised by HSE06's shift. Tauc's line is fitted where α is 100,000 to 400,000 per cm. The index is at 1550 nm, from that spectrum alone. The index leaves out the defects' absorption, below the Tauc gap or under 0.25 eV in r²SCAN. A nearly gapless cell's index can be a fifth from the others'.", "check_against_measurements": {"summary": "Against measurements on chalcogenide films and glasses, this method's mean error, and its root-mean-square error in a change, were: density 3% low and 4% (32 cases, and 1 with no value); Young's modulus 14% low and 20% (32 cases); index 7% high and 11% (18 cases); dielectric constant κ 4% high and 24% (8 cases, and 2 with no value); Tauc gap 22% low and 29% (27 cases). Over amorphous materials of all sorts, they were 1% high and 2% for 50 bond lengths, and 1% high and 13% for 53 coordination numbers. Between like materials the Tauc gap did no better than predicting no change. There were too few cases to judge dielectric constant κ. No formation energy or thermal conductivity was compared.", "properties": {"density": {"bar": "met", "least_change_taken_as_resolved": "10%"}, "Young's modulus": {"bar": "missed, with an error in a change of 20%, against a bar of 13% and 44% for predicting no change", "least_change_taken_as_resolved": "22%"}, "refractive index": {"bar": "missed, with an error in a change of 11%, against a bar of 3.5% and 22% for predicting no change", "least_change_taken_as_resolved": "13%"}, "mean bond length": {"bar": "missed, with an error in a change of 2.7% among films, against a bar of 2% and 22% for predicting no change", "least_change_taken_as_resolved": "4%"}, "mean coordination number": {"bar": "missed, with an error in a change of 13% (15% among films), against a bar of 10% and 69% for predicting no change", "least_change_taken_as_resolved": "17%"}}, "failed": {"Tauc gap, between like materials": "an error in a change of 29%, against a bar of 9% and 24% for predicting no change"}}, "atoms_in_the_cell": {"Ge": 29, "Se": 23, "Si": 21, "Te": 27}, "density_g_per_cm3": 4.45, "youngs_modulus_gpa": 26.034, "mean_coordination": 2.98, "mean_bond_length_angstrom": 2.507, "formation_energy_ev_per_atom": -0.054, "bulk_modulus_gpa": 19.394, "shear_modulus_gpa": 10.199, "failures": [], "structure_from_the_learned_potential": {"cubic_cell_side_angstrom": 14.37, "positions_angstrom": {"Ge": [[6.218, 1.018, 14.02], [10.457, 0.335, 13.604], [1.752, 3.593, 5.061], [3.547, 11.787, 8.329], [4.03, 4.12, 11.953], [10.664, 2.325, 8.074], [9.415, 1.842, 10.164], [7.55, 7.023, 4.252], [1.179, 12.426, 11.657], [11.932, 12.968, 10.116], [8.553, 7.147, 1.812], [0.978, 1.623, 13.966], [2.278, 3.817, 13.778], [7.92, 1.241, 3.151], [6.972, 3.287, 7.177], [0.384, 1.123, 7.297], [11.816, 12.747, 0.043], [13.916, 12.908, 1.482], [7.571, 11.373, 9.65], [8.447, 0.558, 0.72], [2.188, 9.787, 0.508], [9.204, 9.097, 14.353], [11.396, 6.965, 3.035], [0.403, 7.422, 1.904], [9.914, 11.298, 0.995], [6.998, 14.122, 8.285], [12.904, 0.797, 10.83], [13.033, 2.218, 8.855], [0.402, 8.352, 4.295]], "Se": [[10.349, 0.548, 6.461], [11.381, 1.024, 2.85], [5.421, 5.121, 8.722], [3.827, 10.822, 6.167], [9.017, 7.749, 6.051], [12.565, 8.77, 1.509], [13.686, 2.469, 5.362], [13.187, 2.837, 14.25], [10.039, 10.925, 3.363], [13.197, 13.092, 5.278], [5.938, 8.849, 4.286], [4.402, 6.517, 12.358], [13.576, 4.235, 10.049], [7.708, 6.71, 11.224], [13.992, 5.637, 6.668], [0.472, 0.547, 2.442], [4.168, 0.89, 0.898], [10.87, 6.593, 9.179], [3.215, 6.559, 5.961], [6.186, 6.703, 1.133], [1.339, 10.583, 4.037], [9.232, 9.566, 9.211], [9.279, 4.952, 0.994]], "Si": [[13.788, 11.68, 3.555], [11.891, 1.989, 12.659], [5.622, 8.467, 8.243], [9.062, 6.281, 7.808], [1.113, 7.372, 6.357], [7.026, 4.61, 1.073], [9.623, 7.85, 10.66], [5.91, 9.853, 6.352], [6.417, 3.193, 2.891], [13.288, 0.654, 4.058], [2.272, 7.031, 11.81], [7.075, 6.762, 9.035], [3.935, 6.832, 8.127], [9.902, 1.653, 4.478], [9.275, 4.051, 7.08], [4.197, 2.512, 2.515], [1.996, 6.733, 9.458], [0.736, 4.938, 8.565], [6.227, 11.726, 14.074], [7.885, 12.647, 1.103], [12.119, 10.101, 3.368]], "Te": [[5.466, 13.479, 12.366], [12.895, 11.598, 12.229], [0.918, 8.784, 8.441], [1.089, 0.858, 11.346], [10.192, 3.647, 11.852], [1.913, 9.487, 12.187], [6.468, 1.082, 5.997], [13.36, 5.269, 2.769], [7.664, 11.571, 6.84], [2.275, 3.054, 7.798], [11.012, 8.057, 12.731], [10.085, 4.157, 4.715], [12.304, 8.53, 5.306], [6.435, 3.521, 13.141], [9.547, 13.746, 11.279], [4.394, 14.13, 8.825], [1.032, 12.272, 8.736], [0.576, 5.722, 13.103], [4.967, 10.165, 10.001], [4.751, 10.422, 1.236], [6.048, 4.784, 4.86], [2.912, 4.596, 1.855], [6.89, 13.202, 3.364], [7.451, 10.049, 12.629], [1.743, 12.45, 0.256], [3.214, 1.39, 4.512], [6.908, 2.251, 9.824]]}}, "structure_relaxed_by_dft": {"cubic_cell_side_angstrom": 14.373, "positions_angstrom": {"Ge": [[6.257, 0.96, 14.058], [10.348, 0.269, 13.528], [1.872, 3.559, 5.07], [3.694, 11.892, 8.37], [4.057, 4.059, 11.999], [10.631, 2.426, 8.039], [9.326, 1.882, 10.074], [7.519, 6.966, 4.339], [1.144, 12.426, 11.514], [11.839, 12.973, 9.922], [8.462, 7.274, 1.868], [0.956, 1.568, 13.801], [2.364, 3.744, 13.873], [7.779, 1.142, 3.496], [7.038, 3.047, 7.039], [0.291, 1.227, 7.206], [11.737, 12.707, 14.268], [13.807, 13.002, 1.41], [7.498, 11.169, 10.352], [8.458, 0.556, 0.821], [2.047, 9.9, 0.607], [9.224, 8.951, 14.306], [11.462, 7.09, 2.834], [0.54, 7.553, 1.928], [9.878, 11.21, 0.823], [7.412, 13.875, 8.226], [12.809, 0.793, 10.687], [12.998, 2.342, 8.796], [0.455, 8.511, 4.296]], "Se": [[10.416, 0.609, 6.427], [11.353, 1.201, 2.747], [5.387, 5.2, 8.72], [4.054, 11.038, 6.173], [9.027, 7.8, 6.124], [12.751, 8.912, 1.401], [13.705, 2.642, 5.252], [13.157, 2.623, 14.215], [10.061, 10.903, 3.212], [13.102, 13.246, 5.163], [6.096, 8.996, 4.358], [4.406, 6.483, 12.367], [13.648, 4.3, 10.035], [7.768, 6.53, 11.253], [14.077, 5.708, 6.613], [0.482, 0.597, 2.355], [4.211, 0.791, 0.933], [10.895, 6.551, 9.141], [3.264, 6.742, 5.927], [6.046, 6.638, 1.277], [1.334, 10.783, 4.173], [9.174, 9.546, 9.504], [9.226, 5.039, 1.038]], "Si": [[13.787, 11.81, 3.516], [11.818, 1.883, 12.582], [5.675, 8.523, 8.29], [9.034, 6.297, 7.819], [1.15, 7.491, 6.336], [7.002, 4.601, 1.214], [9.68, 7.708, 10.727], [6.051, 9.949, 6.439], [6.372, 3.124, 3.014], [13.268, 0.82, 3.944], [2.286, 6.973, 11.776], [7.076, 6.76, 9.081], [3.98, 6.93, 8.105], [9.927, 1.695, 4.461], [9.218, 4.083, 7.018], [4.199, 2.359, 2.588], [2.031, 6.833, 9.412], [0.799, 5.003, 8.526], [6.141, 11.664, 14.143], [7.887, 12.607, 1.053], [12.178, 10.174, 3.279]], "Te": [[5.447, 13.406, 12.384], [12.834, 11.616, 12.046], [0.932, 8.889, 8.433], [1.026, 0.83, 11.215], [10.225, 3.647, 11.77], [1.64, 9.353, 12.372], [6.45, 0.77, 5.987], [13.416, 5.392, 2.55], [7.948, 11.513, 7.024], [2.293, 3.043, 7.827], [11.11, 7.881, 12.755], [10.01, 4.224, 4.656], [12.334, 8.576, 5.208], [6.454, 3.498, 13.222], [9.447, 13.74, 11.169], [4.81, 14.122, 8.941], [1.181, 12.456, 8.622], [0.645, 5.654, 13.179], [4.799, 10.083, 10.076], [4.597, 10.497, 1.379], [5.857, 4.556, 5.108], [2.755, 4.393, 2.014], [7.018, 12.966, 3.406], [7.111, 9.706, 12.786], [1.628, 12.574, 0.127], [3.137, 1.221, 4.544], [6.834, 2.485, 9.723]]}}, "run_times": ["melt and quench on a learned NEP in LAMMPS, and an anneal on PET-MAD-S 1.6, 6 runs (100 atoms): 1,231 to 1,301 s each on 4 vCPUs (AMD EPYC).", "r²SCAN+rVV10 relaxation in VASP, 6 runs (100 atoms): 384 to 1,378 s each on 16 vCPUs (AMD EPYC).", "r²SCAN response to a field in VASP, 4 runs (100 atoms): 1,040 to 3,970 s each on 16 vCPUs (AMD EPYC, Intel Xeon).", "r²SCAN+rVV10 force constants in VASP, 4 runs (100 atoms): 590 to 805 s each on 16 vCPUs (AMD EPYC).", "r²SCAN+rVV10 elastic constants in VASP, 6 runs (100 atoms): 520 to 1,258 s each on 16 vCPUs (AMD EPYC, Intel Xeon).", "HSE06 levels in VASP, 4 runs (100 atoms): 132 to 255 s each on 16 vCPUs (AMD EPYC, Intel Xeon).", "r²SCAN optical spectrum in VASP, 4 runs (100 atoms): 382 to 1,170 s each on 16 vCPUs (AMD EPYC, Intel Xeon)."]}